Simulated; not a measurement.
{"formula": "Rh7Al", "space_group": "Fm-3m", "property": "optical response and colour of a metal", "method": {"name": "r²SCAN", "program": "dft", "known_error": "In our tests on 21 metals, its reflectance near 633 nm missed the measured one by 4 percentage points in the median, but by 19 to 28 in copper, TiN and AuAl₂, and in an earlier test by 38 in VN."}, "notes": ["The spectrum is that of independent particles, without local fields or spin–orbit coupling. The free electrons' damping isn't calculated, but taken as 0.1 eV. The transitions between bands are smeared by 0.1 eV, and their lifetimes, which would smooth peaks and dips, are left out.", "A reflectance is a flat surface's at normal incidence, and the colour is that of its mirror reflection in daylight. They and ε are means over polarisations. The film is free-standing and has that mean ε, and the sunlight is AM1.5G. The sphere is far smaller than the wavelength, and a value for a range is a mean over photon energy.", "The lowest plasmon is taken as the first energy at which ε₁ rises through zero with an ε₂ under 2, or under 5 if that zero is sharp. The strongest peak of energy loss can lie far higher. Over 8 eV ε₁ often grazes zero, so the plasmon can be many eV wide, and another zero could have counted. Its energy hasn't been tested against measurement."], "values": {"unscreened_plasma_energy_of_free_electrons_eV": 7.4, "lowest_plasmon_eV": 22.14, "interband_onset_eV": null, "reflectance_percent": {"450 nm": 72, "550 nm": 79, "633 nm": 81, "650 nm": 81}, "permittivity_at_633_nm": {"ε1": -31, "ε2": 25}, "interband_ε2": {"0.5 eV": 149, "0.75 eV": 64, "1 eV": 49, "1.25 eV": 47, "1.5 eV": 46, "2 eV": 23, "3 eV": 12, "5 eV": 5.2}, "plasmonic_quality_−ε1/ε2_at_633_nm": 1.2, "colour_CIELAB": {"L*": 91, "a*": -1, "b*": 5, "C*": 5}, "sunlight_absorbed_by_an_opaque_piece_percent": 20, "daylight_through_a_10_nm_film_percent": 15, "absorption_of_a_small_sphere_in_water_um2_per_um3": {"400 to 700 nm": 10, "700 to 1350 nm": 1.8}, "mean_interband_ε2_from_800_to_2500_nm": 62}, "structure": {"cell": {"a": 7.59}, "sites": [["Rh", "4a", 0, 0, 0], ["Rh", "24d", 0, 0.25, 0.25], ["Al", "4b", 0.5, 0.5, 0.5]], "relaxed_in": "r²SCAN", "starting_structure": "a calculated one from the Alexandria database"}, "ground_state": {"method": "r²SCAN", "program": "dft", "energy_above_hull_meV_per_atom": 8, "magnetic_order": "none"}, "notes_on_the_results": {"notes": ["The DFT code found the electrons' ground state again for the spectrum, with its own PAW datasets, at the structure that an earlier build had relaxed. The spectrum's ε₁ includes, at each photon energy, the part from the empty bands above those that are summed, and from the atoms' cores where their datasets allow that.", "The mean ε₁ first rises through zero at 8.70 eV, but with an ε₂ of 2.8 that is too damped to count as a plasmon. With such a loss a zero counts only if its width is under a fifth of its energy, and this one's width is more than that energy. The lowest zero that is sharp, or has little loss, is the plasmon at 22.14 eV.", "The mean ε₂ of the transitions between bands is already over 1 at 0.3 eV, the lowest energy that is looked at, so no onset is given. A clear window, in which it stays under 1 just above the plasmon, is looked for only where the plasmon lies under 5 eV.", "The absorption of a small sphere of it in water has no strong, clear peak between 0.5 and 5 eV, but rises to 97 μm² per μm³ by 5 eV. The sphere's plasmon needs ε₁ near −3.5 and a small ε₂.", "ε₁ only grazes zero at the plasmon of 22.14 eV, so a small change in ε₁ would remove that crossing. At energies just above the plasmon it stays under 0.04, and it turns negative again at 22.37 eV. Its widest positive stretch after that is from 22.44 eV to 22.85 eV."]}, "run_times": {"this_property": ["r²SCAN single point with independent-particle optics (8 atoms, 8×8×8 k-mesh, 73 empty bands, k·p interpolation between the k-points): 13 s on 16 vCPUs (Intel Xeon)."]}}